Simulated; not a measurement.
{"formula": "Mn3Ge", "space_group": "P6_3/mmc", "property": "dilute substitutional solute", "of": {"solute": "Si"}, "method": {"name": "r²SCAN supercell, relaxed in a fixed cell and corrected for its strain", "program": "dft", "known_error": "In pure non-magnetic metals, plain r²SCAN missed 22 measured heats of solution by 0.13 eV on average and up to 0.5, 32 changes of volume by 0.6 Å³ and up to 3.8, with transition metals' the worst, and 18 bindings with a vacancy by 0.07 eV and up to 0.2, and all three heats at saturation were 0.3 to 0.7 eV too high; no compound was checked; no magnet was checked in this functional."}, "notes": ["One atom of Si took the place of one of Ge or Mn in a ferrimagnetic supercell of 64 atoms that repeats every 10.3 Å, and the atoms were relaxed in the fixed cell. Each of three unlike sites was calculated.", "No site between the atoms was calculated. Each relaxation kept its starting symmetry, so a lower form with less would have been missed. Zero-point motion and the entropy of vibrations are left out.", "The remaining notes are on the crystal's structure and ground state.", "A real form can lie above another if it is made at high pressure or temperature. DFT can also misrank two forms, as r²SCAN puts rutile above anatase, and hcp Co above bcc.", "r²SCAN can give a metal moments that are too large, or that the real one lacks, and can choose the wrong order.", "r²SCAN's large moments on Mn made several metals' volumes over 5% too large in our tests."], "caution": "The crystal's structure or ground state is in some doubt; see the notes after the results.", "values": {"replaces": "Ge", "heat_of_solution_from_its_element_eV": -0.78, "chemical_potential_of_the_replaced_atom_for_that_heat_from_its_element_eV": -0.48, "heat_of_solution_at_saturation_eV": 0.22, "change_of_volume_Å3_per_solute_atom": -4.8}, "structure": {"cell": {"a": 5.35, "c": 4.41}, "sites": [["Mn", "6h", 0.8339, 0.6678, 0.25], ["Ge", "2c", "1/3", "2/3", 0.25]], "relaxed_in": "r²SCAN", "starting_structure": "a calculated one from the Materials Project"}, "ground_state": {"method": "r²SCAN", "program": "dft", "energy_above_hull_meV_per_atom": 36, "magnetic_order": "ferrimagnetic"}, "notes_on_the_results": {"notes": ["Its heat of solution on Ge is −0.78 eV, counted from Si (space group Fd-3m), so dissolving it gives off heat. That is for the growth of the host that favours the solute most, with a chemical potential, counted from the element at 0 K, of −0.48 eV for Ge, in equilibrium with solid Mn₄Ge from our own calculations. It would be 0.56 eV on Mn and 0.59 eV on Mn, in the growth that favours each. At saturation the heat on Ge is 0.22 eV, with chemical potentials, counted from the elements at 0 K, of −1.00 eV for Si and −0.48 eV for Ge, in equilibrium with solid Mn₃Si from our own calculations. That heat depends on how stable solid Mn₃Si really is, for which only a predicted structure was used. The higher that is, the less dissolves. The host lies 36 meV per atom above its competing phases, which set the chemical potentials. Its own atoms' are on average that much higher, and one element's may be several times that, which would shift the heats.", "Relaxing moves the nearest atoms: 12 Mn by 0.03 Å inwards on average. By the cell's stress and the host's bulk modulus, each atom of Si would shrink the crystal by 4.8 Å³, or 35% of a mean atom's volume. The Si has next to no moment. It leaves the crystal's net moment as it is.", "The remaining notes are on the crystal's structure and ground state.", "Another structure of this formula, one from our own calculations in space group I4/mmm, lies 29 meV per atom below the crystal.", "A non-collinear magnetic order, of which none was calculated, is likely to be lower.", "In its magnetic order, a distortion strains the crystal by up to 0.6% and shifts atoms by up to 0.06 Å, which is averaged out in the structure that is given."]}, "run_times": {"this_property": ["Choice of a supercell: 2 s on 16 vCPUs (Intel Xeon).", "r²SCAN single point (8 atoms, 1,536 k-points, spin-polarised): 42 s on 4 vCPUs (Intel Xeon 6975P-C).", "r²SCAN single point, 4 runs (spin-polarised): from 21 s (8 atoms, 1,536 k-points) to 9.5 min (64 atoms, 192 k-points) on 16 vCPUs (AMD EPYC), summing to 17 min.", "r²SCAN single point (64 atoms, 192 k-points, spin-polarised): 7.1 min on 32 vCPUs (AMD EPYC).", "r²SCAN relaxation in a fixed cell, 6 runs (64 atoms, 3×3×3 k-mesh, spin-polarised): from 2.3 min (4 steps) to 4.8 min (6 steps) on 16 vCPUs (AMD EPYC), summing to 19 min.", "Together these used 13 vCPU-hours.", "Its runs, timed or not, include those on the perfect crystal, but not any shared ones behind its elements' energies and its competing phases."]}}